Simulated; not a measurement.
{"formula": "SrZrO3", "space_group": "C2/m", "property": "relaxed structure and formation energy", "method": {"name": "r²SCAN", "program": "dft", "known_error": "On oxides and halides in our tests, it missed measured formation enthalpies by 0.07 eV per atom and volumes by 1% on average. Its competing phases and elements may have used any of our builds. Put on one zero, their energies agreed within 0.13 meV per atom in nine of ten, but about one magnetic run in fifty ended in another state."}, "notes": ["A learned potential took the relaxation's first steps, and DFT finished it. No distortion of lower symmetry was looked for, except any that an order of spins or orbitals brings, so the crystal may be unstable against one.", "The hull is built from a list of measured and predicted phases of these elements, in the same method. Most of those were relaxed by a learned potential and then loosely by DFT, which in a few left the potential's cell as it was.", "In our tests the cohesive energies of 22 transition metals missed by 0.4 eV per atom on average, and a compound carries its elements' errors in proportion.", "A label such as O1 counts that element's sites, in the structure's order.", "The formation energy is relative to fcc Sr (ferromagnetic in r²SCAN, unlike the real metal; the moments lower that metal by about 8 meV per Sr atom), ω-Zr (lower in r²SCAN than its usual form) and O₂ molecules.", "The gap in r²SCAN is typically 20 to 30% too narrow, by our tests."], "structure": {"cell": {"a": 11.801, "b": 3.872, "c": 6.754, "beta": 96.29}, "sites": [["Sr", "4i", 0.1311, 0, 0.3748], ["Zr", "4i", 0.3726, 0, 0.0909], ["O", "4i", 0.1734, 0, 0.9927], ["O", "4i", 0.3353, 0, 0.3737], ["O", "4i", 0.4569, 0, 0.8128]], "relaxed_in": "r²SCAN", "before_relaxation": {"source": "a calculated one from the Alexandria database", "space_group": "C2/m", "cell": {"a": 12.036, "b": 3.89, "c": 6.815, "beta": 96.12}, "sites": [["Sr", "4i", 0.1325, 0, 0.3731], ["Zr", "4i", 0.3737, 0, 0.0929], ["O", "4i", 0.173, 0, 0.9939], ["O", "4i", 0.3344, 0, 0.3748], ["O", "4i", 0.4581, 0, 0.811]]}}, "values": {"formation_energy_eV_per_atom": -3.484, "energy_above_hull_meV_per_atom": 109, "cohesive_energy_eV_per_atom": 6.69, "band_gap_eV": 4.33, "gap_is_direct": false, "least_direct_gap_eV": 4.37, "density_g_per_cm3": 4.91, "volume_Å3_per_atom": 15.34, "magnetic_order": "none", "dimensions_of_bonding": 3, "is_polar": false, "nearest_neighbours_Å": {"Zr–O": 2.01, "Sr–O": 2.41}, "neighbours": {"Sr": "6 O at 2.41 to 2.68 Å", "Zr": "6 O at 2.01 to 2.37 Å", "O1": "3 Zr (2 at 2.07 and 1 at 2.37 Å, the nearest two 138° apart) and 1 Sr at 2.68 Å", "O2": "1 Zr at 2.01 Å and 3 Sr (1 at 2.41 and 2 at 2.58 Å)", "O3": "2 Zr at 2.04 and 2.22 Å (104° apart) and 2 Sr at 2.48 Å"}, "shortest_distances_of_other_pairs_Å": {"Zr–Zr": 3.37, "Sr–Zr": 3.61, "Sr–Sr": 3.67}, "lowest_mixture_of_other_formulas": [{"formula": "Sr4Zr3O10", "space_group": "Pbca", "share_of_atoms": 0.773, "formation_energy_eV_per_atom": -3.515, "structure_is_from": "the Materials Project"}, {"formula": "Sr2Zr7O16", "space_group": "R-3", "share_of_atoms": 0.227, "formation_energy_eV_per_atom": -3.688, "structure_is_from": "the Materials Project"}], "energy_above_that_mixture_meV_per_atom": 70}, "measured": ["Measured on SrZrO3 (Pnma): density 5.45 g/cm³.", "Measured on SrZrO3 (Pnma): density 5.48 g/cm³.", "Measured on SrZrO3 (Pnma): formation enthalpy -1767.3 kJ/mol, or -3.6634 eV/atom (298 K).", "Measured on SrZrO3 (Pnma): formation enthalpy -1767.3 kJ/mol (298 K).", "Measured on SrZrO3 (Pnma): volume 13.79 Å³/atom (diffraction)."], "notes_on_the_results": {"notes": ["Through its 6 O, Sr shares edges with 4 Sr and 3 Zr, and corners with 4 Zr. Through its 6 O, Zr shares edges with 3 Sr and 3 Zr, and corners with 4 Sr and 2 Zr (Zr–O–Zr 138°).", "The crystal lies 109 meV per atom above another structure of this formula, a measured one (COD 1528398) in space group Pnma. That structure has a formation energy of −3.592 eV per atom and 13.9 Å³ per atom, and is listed with 20 atoms in its primitive cell. On its own mesh of k-points, that structure's gap is 4.3 eV in r²SCAN.", "No moments survive from a start with parallel spins.", "The band gap is indirect, from a point near k = (0.75, 0.03, 0.17) to Γ. The least direct gap lies at Γ. Here k is in the reciprocal axes of the conventional cell."]}, "run_times": {"relaxation_and_ground_state": ["The learned potential PET-MAD, first guess at the structure, which DFT may not use (10 atoms): 12 s on 4 vCPUs (AMD EPYC).", "r²SCAN single point, 2 runs (10 atoms): 9 s (60 k-points, spin-polarised) and 13 s (288 k-points) on 4 vCPUs (AMD EPYC).", "r²SCAN relaxation (10 atoms, 60 k-points, 5 steps): 12 s on 4 vCPUs (AMD EPYC).", "r²SCAN single point with band energies, 2 runs (10 atoms, 60 k-points): 9 s (bands at 17 k-points) and 15 s (bands at 113 k-points) on 4 vCPUs (AMD EPYC).", "Together these used 4.7 vCPU-minutes."]}}